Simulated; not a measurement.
{"property": "capture of carriers at a defect's level", "host": "Hf₀.₅Zr₀.₅O₂ in hafnia's polar orthorhombic form, with Hf and Zr in alternate (001) planes", "formula": "HfZrO4", "space_group": "Pc", "defect": "Al on a site of Hf next to La on a site of Hf", "symbol": "Al_Hf–La_Hf", "level": "(+1/0)", "series": ["Capture at the levels of Al_Hf–La_Hf in Hf₀.₅Zr₀.₅O₂ in hafnia's polar orthorhombic form, with Hf and Zr in alternate (001) planes", "Capture at the (+1/0) level of Al_Hf in Hf₀.₅Zr₀.₅O₂ in hafnia's polar orthorhombic form, with Hf and Zr in alternate (001) planes, alone and with a neighbouring defect", "Capture at the (+1/0) level of La_Hf in Hf₀.₅Zr₀.₅O₂ in hafnia's polar orthorhombic form, with Hf and Zr in alternate (001) planes, alone and with a neighbouring defect"], "method": "Every value is calculated by DFT, and not measured, in our plane-wave PAW DFT code. Each is under its method's name: the screened hybrid HSE06; DD-r²SCAN, which is r²SCAN with a share of 1/ε∞ = 0.205 of unscreened exact exchange; the middle-range hybrid HISS; or plain r²SCAN, whose gap is too narrow. The cell has 144 sites, on r²SCAN's lattice, with one mean-value k-point and smooth cutoffs centred on 510 eV (HSE06 and HISS) and 540 eV (DD-r²SCAN and r²SCAN). Each charge's start came from a search of many sites, shapes and spins in r²SCAN and HSE06, on an earlier build. HSE06 relaxed those starts. To find two states that a downhill path joins, one charge's structure is then given the other charge and relaxed. Each method relaxed both states at those spins, and followed each along the line through the minima, with closed shells kept unpolarised. Lower electronic states were searched for at both minima's structures, and not at the other points. The points take a looser SCF tolerance than the default, which moved a test's energy by under 0.2 meV. Where the carrier leaves its orbital on the defect, the difference of the two curves is extended as a straight line. Levels have Kumagai and Oba's correction (Phys. Rev. B 89, 195205), and count from that method's own band edges. The ions beyond the cell are added, as a second vibration that a point charge displaces, to the relaxation energies, Huang–Rhys factors, light, barriers and cross-sections. Cross-sections follow Alkauskas, Yan and Van de Walle (Phys. Rev. B 90, 075202), on each method's anharmonic curves. All take HSE06's electron–phonon coupling with the bands within 26 meV of the edge, uncorrected for the cell's charge, and a point charge's Sommerfeld factor at HSE06's harmonic mean mass. That analysis is by our own code. There is no spin–orbit coupling, dispersion term, vibrational entropy or narrowing of the gap by vibrations.", "lab_check": {"result": "This kind missed most of the marks that were set before it was compared with measurements. Only its levels passed. The figures are HSE06's, mostly for Si, Ge and GaN, and no gate oxide or silicon nitride was checked.", "levels": "Passed in HSE06 and DD-r²SCAN, and missed in the other two. 55 of 57 were found, and missed by 0.13 eV on average (10% of the gap), and by up to 0.67. DD-r²SCAN's missed by 0.13, HISS's by 0.18 and r²SCAN's by 0.28. Differences within a host missed by 0.14 eV, which is 90% of their mean size, though those over 0.2 eV had the right sign in 93% of pairs. The only three in oxides (Ga₂O₃ and ZnO) were all about 0.4 eV too shallow (34 to 71% of their depth). HSE06's gaps of GaN and AlN are 8% too narrow, and the other hybrids' 5 to 16% too wide. Oxides' gaps may be further off.", "relaxation_energies": "Missed. 20 were too large by 0.17 eV on average (53% of the measured mean), as an offset and not a factor, and the other hybrids' were larger still. In GaN about 0.07 eV of that comes from how the measured ones are defined. Changes within a host were good to 28%, and those over 0.1 eV had the right sign in 96% of pairs. Ten phonon energies were 37% too low, largely as they leave out the ions beyond the cell.", "light": "Missed. All 16 energies were too low, by 0.45 eV on average (17%; DD-r²SCAN's missed by 12% and HISS's by 11%) and by up to 1.3 in ZnO, though changes over 0.2 eV within a host all had the right sign. Ten widths in GaN were within 11% on average, but their order was unreliable.", "cross_sections": "Missed badly. 30 of 44 got a value. The 16 that release under three times their relaxation energy were off by a median factor of 10, and by up to 10⁵. The other 14 were off by a median factor of about 6,000, and by up to 10¹⁰ or more, nearly all too low, as were all 7 at attractive centres.", "barriers": "Missed. The cross-sections' own had a value for only 11, which missed by 0.02 eV on average, or as much as their size. Of the 16 classical barriers on the curves, 8 were under 0.1 eV, and the rest were 0.12 to 2.3 eV. So a high barrier or a small cross-section here doesn't show that the real capture is slow."}, "known_error": "A random sample, of 69 levels of 25 defects, was repeated in HSE06 in a cell about twice as large, at one k-point. In gaps over 2 eV the levels moved by 0.3% of the gap on average, the relaxation energies by 1.5% of their mean and the barriers by 5% of theirs. In narrower gaps those were 1.3%, 7% and 27%, the last mostly in a few cases. Cross-sections typically moved under twofold, but at worst by over 10⁵ (in Ge). By the later, fuller set of those repeats, about one in nine distances between the minima, and one in seven Huang–Rhys factors, moved by 10% or more. Searching 26 crossings in all coordinates changed their barriers by about 20% of their mean, and lowered 5 by over 0.1 eV. In a small cell, VASP's HSE06 repeated 172 sums of the two relaxation energies to 0.3% of their mean in the wider gaps, and to 0.5% in the narrower. In one more it ended in another electronic state, and was 55% higher. A barrier that rests on an extended curve is rough. Searching 61 defects again, with three times the random moves, found a lower state at 7 of their 183 stable charges (4%).", "definitions": "Q is the mass-weighted distance along the straight line from the higher charge's minimum (x = 0) to the lower's (x = 1). A charge's relaxation energy is its energy at the other's structure above its own minimum. Its phonon energy is from the cell's curvature along Q about that minimum, and its Huang–Rhys factor counts the phonons in its relaxation. A barrier on the curves is the least classical energy at which the two states meet, with the carrier at its band's edge. Tunnelling or a crossing off the line can make a real activation energy far lower, and a repulsive centre's field adds to it. Marcus's is (released − λ)²/4λ, for the mean relaxation energy λ, where the two are within twofold. A capture is inverted if it releases more than the final charge's relaxation energy. Light's energies are vertical ones, between the level and that band's edge. They're given where they lie in the gap and both charges keep the carrier on the defect, and don't show that it glows. A width is at half height, for a Gaussian. It takes one vibration along the line for all those in the cell, and so is narrower than they would give wherever soft and stiff ones both take part. A cross-section is for direct capture by many phonons alone, into one final structure, and is the coefficient over √(3kT/m), with the density-of-states mass. It leaves out capture through excited or hydrogen-like states, other vibrations, Auger capture and light, so a real one can be far larger. The carrier is taken to be in its band, though many oxides trap holes by themselves. A host's atom between the sites, with an empty site beside it, has sometimes just swung aside by about 1 Å, with its bonds whole. A small v is a vacancy.", "notes_with_values_in_HSE06_unless_they_name_another_method": ["In this host HSE06 traps a hole with no defect, about 0.35 eV from its band's edge. So a defect binds one only by as much as its level is deeper than that.", "Some of these results are doubtful; see the notes after them."], "band_gap_eV": {"HSE06": 5.62, "DD-r²SCAN": 6.33, "HISS": 6.49, "r²SCAN": 4.47}, "level_above_valence_band_eV": {"HSE06": 0.54, "DD-r²SCAN": 0.95, "HISS": 1.05, "r²SCAN": -0.08}, "distance_between_the_minima_u½Å": {"HSE06": 3.18, "DD-r²SCAN": 3.29, "HISS": 3.41, "r²SCAN": 2.45}, "longest_move_of_an_atom_Å": {"HSE06": 0.16, "DD-r²SCAN": 0.16, "HISS": 0.17, "r²SCAN": 0.12}, "part_of_each_relaxation_energy_from_ions_beyond_the_cell_eV": 0.29, "states": [{"charge": 1, "net_spin_μB": 1, "structure_in_HSE06": "One O lies between the sites, with 1 O at 1.44 Å, 1 Al at 1.89 Å, 1 Zr at 2.26 Å and 1 La at 2.90 Å. One Al lies 0.57 Å from a 7-fold site of Hf, with 4 O at 1.78 to 1.89 Å. One La lies 0.30 Å from a 7-fold site of Hf, with 8 O at 2.30 to 2.90 Å. A 3-fold site of O is empty, 1.18 Å from the O, 2.44 Å from the Al and 1.77 Å from the La.", "relaxation_is_a_rough_one_from_an_extended_curve_in": "HSE06, DD-r²SCAN and r²SCAN", "relaxation_energy_eV": {"HSE06": 1.11, "DD-r²SCAN": 1.17, "HISS": 1.32, "r²SCAN": 0.75}, "phonon_energy_meV": {"HSE06": 26, "DD-r²SCAN": 27, "HISS": 28, "r²SCAN": 22}, "Huang_Rhys_factor": {"HSE06": 35.0, "DD-r²SCAN": 36.0, "HISS": 41.0, "r²SCAN": 25.0}}, {"charge": 0, "net_spin_μB": 0, "structure_in_HSE06": "One O lies between the sites, with 1 O at 1.44 Å, 1 Al at 1.89 Å, 1 Zr at 2.27 Å and 1 La at 2.91 Å. One Al lies 0.57 Å from a 7-fold site of Hf, with 4 O at 1.78 to 1.89 Å. One La lies 0.30 Å from a 7-fold site of Hf, with 8 O at 2.30 to 2.91 Å. A 3-fold site of O is empty, 1.19 Å from the O, 2.46 Å from the Al and 1.77 Å from the La.", "relaxation_energy_eV": {"HSE06": 1.25, "DD-r²SCAN": 1.32, "HISS": 1.42, "r²SCAN": 0.91}, "phonon_energy_meV": {"HSE06": 29, "DD-r²SCAN": 29, "HISS": 30, "r²SCAN": 30}, "Huang_Rhys_factor": {"HSE06": 37.0, "DD-r²SCAN": 39.0, "HISS": 42.0, "r²SCAN": 24.0}}], "electron_capture": {"reaction": "Al_Hf–La_Hf(+1) + e⁻ → Al_Hf–La_Hf(0)", "centre": "attractive", "energy_released_eV": {"HSE06": 5.08, "DD-r²SCAN": 5.38, "HISS": 5.44, "r²SCAN": 4.54}, "barrier_on_the_curves_eV": {"HSE06": "over 2.5", "DD-r²SCAN": "over 2.5", "HISS": "over 2.5", "r²SCAN": "over 2.5"}, "Marcus's_barrier_eV": {"HSE06": "over 2.5", "DD-r²SCAN": "over 2.5", "HISS": "over 2.5", "r²SCAN": "over 2.5"}, "emitted_light_eV": {"HSE06": 3.83, "DD-r²SCAN": 4.06, "HISS": 4.02, "r²SCAN": 3.63}, "its_width_at_0_K_eV": {"HSE06": 0.53, "DD-r²SCAN": 0.54, "HISS": 0.55, "r²SCAN": 0.51}, "doubts_on_the_cross_section": "In HSE06 the capture releases over three times its relaxation energy, where one vibration gives far too little, and other routes usually take over. An attractive centre often captures much faster through its hydrogen-like states.", "direct_multiphonon_cross_section_at_300_K_cm²": {"HSE06": "under 1e-24", "DD-r²SCAN": "under 1e-24", "HISS": "under 1e-24", "r²SCAN": "under 1e-24"}, "in_HSE06": {"coupling_eV_per_u½Å": 0.0042, "coupling_taken_at": "Al_Hf–La_Hf(+1)", "Sommerfeld_factor_at_300_K": 9.2}}, "hole_capture": {"reaction": "Al_Hf–La_Hf(0) + h⁺ → Al_Hf–La_Hf(+1)", "centre": "neutral", "energy_released_eV": {"HSE06": 0.54, "DD-r²SCAN": 0.95, "HISS": 1.05, "r²SCAN": -0.08}, "barrier_rests_on_an_extended_curve_in": "HSE06, DD-r²SCAN and r²SCAN", "barrier_on_the_curves_eV": {"HSE06": 0.08, "DD-r²SCAN": 0.01, "HISS": 0.02}, "Marcus's_barrier_eV": {"HSE06": 0.09, "DD-r²SCAN": 0.02, "HISS": 0.02, "r²SCAN": 0.25}, "absorbed_light_that_frees_the_carrier_eV": {"HSE06": 1.79, "DD-r²SCAN": 2.27, "HISS": 2.47, "r²SCAN": 0.84}, "doubts_on_the_cross_section": "A value over 1.7e-14 cm² passes what s-wave scattering allows at 300 K, so it only shows that the capture is very fast.", "direct_multiphonon_cross_section_at_300_K_cm²": {"HSE06": 1.5e-15, "DD-r²SCAN": 2.2e-14, "HISS": 1.9e-14, "r²SCAN": 1.6e-18}, "its_range_among_the_hybrids_in_decades": 1.2, "in_HSE06": {"coupling_eV_per_u½Å": 0.031, "coupling_taken_at": "Al_Hf–La_Hf(+1)", "Sommerfeld_factor_at_300_K": 1.0, "coefficient_at_300_K_cm³_per_s": 1.1e-08, "cross_section_cm²": {"150 K": 8e-16, "450 K": 2.1e-15}, "its_activation_energy_near_300_K_eV": 0.02}}, "agreement_between_methods": {"the_level_lies": {"in the gap's lower half": "HSE06, DD-r²SCAN and HISS", "outside the gap": "r²SCAN"}, "the_lower_barrier_on_the_curves_is": {"the hole's": "HSE06, DD-r²SCAN, HISS and r²SCAN"}, "the_electron's_capture_is": {"inverted": "HSE06, DD-r²SCAN, HISS and r²SCAN"}, "the_hole's_capture_is": {"not inverted": "HSE06, DD-r²SCAN, HISS and r²SCAN"}, "range_of_λ_among_the_hybrids_as_percent_of_its_mean": 15}, "atoms_in_HSE06": {"orbital_that_takes_the_carrier": "By Löwdin's projections at x = 0.5 and one k-point, which can make like atoms differ, it has 63% on O14 (mostly p) and 8% on O12 (mostly p), and 12% on the half of the atoms that is furthest from the defect.", "bonds_and_near_distances_that_change_most_Å_from_+1_to_0": ["Hf3–O14 2.272 → 2.129", "Zr2–O14 2.315 → 2.179", "Hf2–O13 2.134 → 2.248", "Hf2–O14 2.157 → 2.046", "Hf1–O12 2.230 → 2.151", "Hf3–O16 2.058 → 2.135"], "columns": "atom | place at x = 0, in Å from the defect's middle | move to x = 1, in Å | moments at x = 0 and 1, in μB | Bader charges likewise", "about_those_places": "The cell is periodic, and some of these atoms lie nearer to each other, or to the defect's middle, by their images in the next cell than by these places."}, "curves_in_HSE06": {"columns": "x | Q in u½Å | the cell's energy in eV above its own minimum, of Al_Hf–La_Hf(+1) | of Al_Hf–La_Hf(0). Brackets mark a point that the curve leaves out, as one charge's electrons are changing their state there or before it, and a dash one that wasn't obtained.", "points": ["-1.73 | -5.50 | 2.602 | 6.620", "-0.84 | -2.67 | 0.603 | 3.123", "-0.41 | -1.32 | 0.146 | 1.892", "0.00 | 0.00 | 0.000 | 0.968", "0.25 | 0.80 | 0.051 | 0.553", "0.50 | 1.59 | 0.200 | 0.250", "0.75 | 2.39 | (0.426) | 0.063", "1.00 | 3.18 | (0.632) | 0.000", "1.37 | 4.37 | (0.773) | 0.148", "2.12 | 6.75 | – | 1.413", "2.50 | 7.96 | – | 2.616"]}, "host_crystal": {"primitive_cell_Å": ["0.0000 5.0511 0.0000", "-0.0077 0.0000 5.0781", "5.2654 0.0000 -0.0080"], "supercell_matrix": [[-2, 1, -1], [1, -2, -1], [-1, -2, 1]], "nearest_image_Å": 12.5, "means_over_directions_in_r²SCAN": {"optical_permittivity": 4.88, "static_permittivity": 23.6, "mean_longitudinal_optical_phonon_meV": 83}, "masses_of_one_band_and_valley_in_HSE06": {"electron": {"density_of_states": 1.8, "harmonic_mean": 1.8}, "hole": {"density_of_states": 2.5, "harmonic_mean": 1.7}}}, "notes_on_the_results": {"notes_with_values_in_HSE06_unless_they_name_another_method": ["The search for starts, in HSE06 or r²SCAN, met a state well under its own lowest Al_Hf–La_Hf(+1), at this charge or another, in which the host had rearranged further or another defect had formed. That state wasn't taken as a start.", "When the search's Al_Hf–La_Hf(+1), which is 0.06 eV above the lowest, was given an electron, it relaxed to a state 0.13 eV above the lowest Al_Hf–La_Hf(0).", "In r²SCAN the level lies outside the gap, so one of the two charges would give up its carrier to a band.", "With no defect, this host traps two holes in HSE06 as an O–O bond, and this level is little deeper than that, if at all. "]}, "run_times": ["HSE06 relaxation and search for lower electronic states in our DFT code, 4 runs (144 atoms): 30 to 45 s each on one H100.", "HSE06 in our DFT code: both charges' relaxations, the points of both curves, and the searches for lower electronic states (144 atoms): 246 s on one H100.", "HSE06 relaxation of the perfect supercell, and band edges in the primitive cell, in our DFT code (144 atoms): 24 s on one H200.", "HSE06 electron–phonon couplings with the band edges in our DFT code (144 atoms): 107 s on one H100.", "DD-r²SCAN in our DFT code: both charges' relaxations, the points of both curves, and the searches for lower electronic states (144 atoms): 297 s on one H100.", "DD-r²SCAN relaxation of the perfect supercell, and band edges in the primitive cell, in our DFT code (144 atoms): 24 s on one H200.", "HISS in our DFT code: both charges' relaxations, the points of both curves, and the searches for lower electronic states (144 atoms): 305 s on one H100.", "HISS relaxation of the perfect supercell, and band edges in the primitive cell, in our DFT code (144 atoms): 34 s on one H200.", "r²SCAN in our DFT code: both charges' relaxations, the points of both curves, and the searches for lower electronic states (144 atoms): 1,219 s on 32 vCPUs (AMD EPYC 9755).", "r²SCAN relaxation of the perfect supercell, and band edges in the primitive cell, in our DFT code (144 atoms): 17 s on 32 vCPUs (AMD EPYC)."]}